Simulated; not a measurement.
{"property": "capture of carriers at a defect's level", "host": "monoclinic ZrO₂", "formula": "ZrO2", "space_group": "P2_1/c", "defect": "an interstitial Zr", "symbol": "Zr_i", "level": "(+3/+2)", "series": ["Capture at the levels of Zr_i in monoclinic ZrO₂", "Capture at the (+3/+2) level of Zr_i in monoclinic ZrO₂, alone and with a neighbouring defect", "Capture at the (+3/+2) level of interstitials in monoclinic ZrO₂", "Capture at the (+3/+2) level of interstitial Zr, in several hosts"], "method": "Every value is calculated by DFT, and not measured, in our plane-wave PAW DFT code. Each is under its method's name: the screened hybrid HSE06; DD-r²SCAN, which is r²SCAN with a share of 1/ε∞ = 0.206 of unscreened exact exchange; the middle-range hybrid HISS; or plain r²SCAN, whose gap is too narrow. The cell has 144 sites, on r²SCAN's lattice, with one mean-value k-point and smooth cutoffs centred on 510 eV (HSE06 and HISS) and 540 eV (DD-r²SCAN and r²SCAN). Each charge's start came from a search of many sites, shapes and spins in r²SCAN and HSE06. HSE06 relaxed those starts. To find two states that a downhill path joins, one charge's structure is then given the other charge and relaxed. Each method relaxed both states at those spins, and followed each along the line through the minima, with closed shells kept unpolarised. Lower electronic states were searched for at both minima's structures, and not at the other points. The points take a looser SCF tolerance than the default, which moved a test's energy by under 0.2 meV. Where the carrier leaves its orbital on the defect, the difference of the two curves is extended as a straight line. Levels have Kumagai and Oba's correction (Phys. Rev. B 89, 195205), and count from that method's own band edges. The ions beyond the cell are added, as a second vibration that a point charge displaces, to the relaxation energies, Huang–Rhys factors, light, barriers and cross-sections. Cross-sections follow Alkauskas, Yan and Van de Walle (Phys. Rev. B 90, 075202), on each method's anharmonic curves. All take HSE06's electron–phonon coupling with the bands within 26 meV of the edge, uncorrected for the cell's charge, and a point charge's Sommerfeld factor at HSE06's harmonic mean mass. That analysis is by our own code. There is no spin–orbit coupling, dispersion term, vibrational entropy or narrowing of the gap by vibrations.", "lab_check": {"result": "This kind missed most of the marks that were set before it was compared with measurements. Only its levels passed. The figures are HSE06's, mostly for Si, Ge and GaN, and no gate oxide or silicon nitride was checked.", "levels": "Passed in HSE06 and DD-r²SCAN, and missed in the other two. 55 of 57 were found, and missed by 0.13 eV on average (10% of the gap), and by up to 0.67. DD-r²SCAN's missed by 0.13, HISS's by 0.18 and r²SCAN's by 0.28. Differences within a host missed by 0.14 eV, which is 90% of their mean size, though those over 0.2 eV had the right sign in 93% of pairs. The only three in oxides (Ga₂O₃ and ZnO) were all about 0.4 eV too shallow (34 to 71% of their depth). HSE06's gaps of GaN and AlN are 8% too narrow, and the other hybrids' 5 to 16% too wide. Oxides' gaps may be further off.", "relaxation_energies": "Missed. 20 were too large by 0.17 eV on average (53% of the measured mean), as an offset and not a factor, and the other hybrids' were larger still. In GaN about 0.07 eV of that comes from how the measured ones are defined. Changes within a host were good to 28%, and those over 0.1 eV had the right sign in 96% of pairs. Ten phonon energies were 37% too low, largely as they leave out the ions beyond the cell.", "light": "Missed. All 16 energies were too low, by 0.45 eV on average (17%; DD-r²SCAN's missed by 12% and HISS's by 11%) and by up to 1.3 in ZnO, though changes over 0.2 eV within a host all had the right sign. Ten widths in GaN were within 11% on average, but their order was unreliable.", "cross_sections": "Missed badly. 30 of 44 got a value. The 16 that release under three times their relaxation energy were off by a median factor of 10, and by up to 10⁵. The other 14 were off by a median factor of about 6,000, and by up to 10¹⁰ or more, nearly all too low, as were all 7 at attractive centres.", "barriers": "Missed. The cross-sections' own had a value for only 11, which missed by 0.02 eV on average, or as much as their size. Of the 16 classical barriers on the curves, 8 were under 0.1 eV, and the rest were 0.12 to 2.3 eV. So a high barrier or a small cross-section here doesn't show that the real capture is slow."}, "known_error": "A random sample, of 69 levels of 25 defects, was repeated in HSE06 in a cell about twice as large, at one k-point. In gaps over 2 eV the levels moved by 0.3% of the gap on average, the relaxation energies by 1.5% of their mean and the barriers by 5% of theirs. In narrower gaps those were 1.3%, 7% and 27%, the last mostly in a few cases. Cross-sections typically moved under twofold, but at worst by over 10⁵ (in Ge). By the later, fuller set of those repeats, about one in nine distances between the minima, and one in seven Huang–Rhys factors, moved by 10% or more. Searching 26 crossings in all coordinates changed their barriers by about 20% of their mean, and lowered 5 by over 0.1 eV. In a small cell, VASP's HSE06 repeated 172 sums of the two relaxation energies to 0.3% of their mean in the wider gaps, and to 0.5% in the narrower. In one more it ended in another electronic state, and was 55% higher. A barrier that rests on an extended curve is rough. Searching 47 defects again, with three times the random moves, found a state that was over 0.1 eV lower at 5 of their 154 stable charges (3%), all in oxides.", "definitions": "Q is the mass-weighted distance along the straight line from the higher charge's minimum (x = 0) to the lower's (x = 1). A charge's relaxation energy is its energy at the other's structure above its own minimum. Its phonon energy is from the cell's curvature along Q about that minimum, and its Huang–Rhys factor counts the phonons in its relaxation. A barrier on the curves is the least classical energy at which the two states meet, with the carrier at its band's edge. Tunnelling or a crossing off the line can make a real activation energy far lower, and a repulsive centre's field adds to it. Marcus's is (released − λ)²/4λ, for the mean relaxation energy λ, where the two are within twofold. A capture is inverted if it releases more than the final charge's relaxation energy. Light's energies are vertical ones, between the level and that band's edge. They're given where they lie in the gap and both charges keep the carrier on the defect, and don't show that it glows. A width is at half height, for a Gaussian. It takes one vibration along the line for all those in the cell, and so is narrower than they would give wherever soft and stiff ones both take part. A cross-section is for direct capture by many phonons alone, into one final structure, and is the coefficient over √(3kT/m), with the density-of-states mass. It leaves out capture through excited or hydrogen-like states, other vibrations, Auger capture and light, so a real one can be far larger. The carrier is taken to be in its band, though many oxides trap holes by themselves. A host's atom between the sites, with an empty site beside it, has sometimes just swung aside by about 1 Å, with its bonds whole. A small v is a vacancy.", "notes_with_values_in_HSE06_unless_they_name_another_method": ["In this host HSE06 traps a hole with no defect, about 0.18 eV from its band's edge. So a defect binds one only by as much as its level is deeper than that."], "band_gap_eV": {"HSE06": 5.29, "DD-r²SCAN": 6.01, "HISS": 6.14, "r²SCAN": 4.15}, "level_above_valence_band_eV": {"HSE06": 3.68, "DD-r²SCAN": 4.16, "HISS": 4.41, "r²SCAN": 2.85}, "distance_between_the_minima_u½Å": {"HSE06": 2.09, "DD-r²SCAN": 2.2, "HISS": 2.15, "r²SCAN": 2.14}, "longest_move_of_an_atom_Å": {"HSE06": 0.14, "DD-r²SCAN": 0.15, "HISS": 0.15, "r²SCAN": 0.14}, "part_of_each_relaxation_energy_from_ions_beyond_the_cell_eV": 0.27, "states": [{"charge": 3, "net_spin_μB": 1, "structure_in_HSE06": "One Zr lies between the sites, with 7 O at 2.03 to 2.38 Å and 1 Zr at 2.57 Å.", "relaxation_energy_eV": {"HSE06": 0.79, "DD-r²SCAN": 0.84, "HISS": 0.87, "r²SCAN": 0.74}, "phonon_energy_meV": {"HSE06": 33, "DD-r²SCAN": 33, "HISS": 34, "r²SCAN": 30}, "Huang_Rhys_factor": {"HSE06": 19.0, "DD-r²SCAN": 20.0, "HISS": 21.0, "r²SCAN": 19.0}}, {"charge": 2, "net_spin_μB": 0, "structure_in_HSE06": "One Zr lies between the sites, with 7 O at 2.11 to 2.44 Å and 2 Zr at 2.55 to 2.83 Å.", "relaxation_energy_eV": {"HSE06": 0.7, "DD-r²SCAN": 0.72, "HISS": 0.75, "r²SCAN": 0.65}, "phonon_energy_meV": {"HSE06": 30, "DD-r²SCAN": 29, "HISS": 31, "r²SCAN": 28}, "Huang_Rhys_factor": {"HSE06": 18.0, "DD-r²SCAN": 19.0, "HISS": 19.0, "r²SCAN": 17.0}}], "electron_capture": {"reaction": "Zr_i(+3) + e⁻ → Zr_i(+2)", "centre": "attractive", "energy_released_eV": {"HSE06": 1.61, "DD-r²SCAN": 1.85, "HISS": 1.72, "r²SCAN": 1.3}, "Marcus's_barrier_eV": {"HSE06": 0.25, "DD-r²SCAN": 0.37, "HISS": 0.26, "r²SCAN": 0.13}, "emitted_light_eV": {"HSE06": 0.91, "DD-r²SCAN": 1.13, "HISS": 0.97, "r²SCAN": 0.66}, "its_width_at_0_K_eV": {"HSE06": 0.43, "DD-r²SCAN": 0.43, "HISS": 0.44, "r²SCAN": 0.42}, "absorbed_light_that_frees_the_carrier_eV": {"HSE06": 2.41, "DD-r²SCAN": 2.69, "HISS": 2.59, "r²SCAN": 2.04}, "doubts_on_the_cross_section": "An attractive centre often captures much faster through its hydrogen-like states.", "direct_multiphonon_cross_section_at_300_K_cm²": {"HSE06": 5.1e-16, "DD-r²SCAN": 1.9e-17, "HISS": 2.7e-16, "r²SCAN": 1e-14}, "its_range_among_the_hybrids_in_decades": 1.4, "in_HSE06": {"coupling_eV_per_u½Å": 0.033, "coupling_taken_at": "Zr_i(+2)", "Sommerfeld_factor_at_300_K": 29.0, "coefficient_at_300_K_cm³_per_s": 3.4e-09, "cross_section_cm²": {"150 K": 4.6e-16, "450 K": 8.4e-16}, "its_activation_energy_near_300_K_eV": 0.02}}, "hole_capture": {"reaction": "Zr_i(+2) + h⁺ → Zr_i(+3)", "centre": "repulsive", "energy_released_eV": {"HSE06": 3.68, "DD-r²SCAN": 4.16, "HISS": 4.41, "r²SCAN": 2.85}, "barrier_on_the_curves_eV": {"HSE06": "over 2.5", "DD-r²SCAN": "over 2.5", "HISS": "over 2.5"}, "Marcus's_barrier_eV": {"HSE06": "over 2.5", "DD-r²SCAN": "over 2.5", "HISS": "over 2.5", "r²SCAN": 1.68}, "emitted_light_eV": {"HSE06": 2.88, "DD-r²SCAN": 3.32, "HISS": 3.55, "r²SCAN": 2.11}, "its_width_at_0_K_eV": {"HSE06": 0.47, "DD-r²SCAN": 0.48, "HISS": 0.49, "r²SCAN": 0.45}, "absorbed_light_that_frees_the_carrier_eV": {"HSE06": 4.38, "DD-r²SCAN": 4.88, "HISS": 5.16, "r²SCAN": 3.5}, "doubts_on_the_cross_section": "In HSE06 the capture releases over three times its relaxation energy, where one vibration gives far too little, and other routes usually take over. A point charge overstates the repulsion of so heavy or weakly screened a carrier.", "direct_multiphonon_cross_section_at_300_K_cm²": {"HSE06": "under 1e-24", "DD-r²SCAN": "under 1e-24", "HISS": "under 1e-24", "r²SCAN": "under 1e-24"}, "in_HSE06": {"coupling_eV_per_u½Å": 0.0066, "coupling_taken_at": "Zr_i(+3)", "Sommerfeld_factor_at_300_K": 2.9e-05}}, "agreement_between_methods": {"the_level_lies": {"in the gap's upper half": "HSE06, DD-r²SCAN, HISS and r²SCAN"}, "the_lower_barrier_on_the_curves_is": {"the electron's": "HSE06, DD-r²SCAN, HISS and r²SCAN"}, "the_electron's_capture_is": {"inverted": "HSE06, DD-r²SCAN, HISS and r²SCAN"}, "the_hole's_capture_is": {"inverted": "HSE06, DD-r²SCAN, HISS and r²SCAN"}, "range_of_λ_among_the_hybrids_as_percent_of_its_mean": 8}, "atoms_in_HSE06": {"orbital_that_takes_the_carrier": "By Löwdin's projections at x = 0.5 and one k-point, which can make like atoms differ, it has 37% on Zr1 (mostly d), 26% on Zr2 (mostly d), 6% on Zr3 (mostly d) and 5% on Zr4 (mostly d), and 1% on the half of the atoms that is furthest from the defect.", "bonds_and_near_distances_that_change_most_Å_from_+3_to_+2": ["Zr4–Zr1 2.980 → 2.834", "O1–Zr1 2.029 → 2.112", "O2–Zr1 2.047 → 2.128", "Zr3–O2 2.204 → 2.125", "O3–Zr1 2.094 → 2.168", "O8–Zr4 2.229 → 2.301"], "columns": "atom | place at x = 0, in Å from the defect's middle | move to x = 1, in Å | moments at x = 0 and 1, in μB | Bader charges likewise", "nearest_atoms": ["Zr1 | 0.00 0.00 0.00 | 0.09 -0.04 0.00 | 0.37 0.00 | 2.28 1.99", "O1 | 1.22 1.53 -0.53 | 0.04 0.10 -0.02 | 0.02 0.00 | -1.35 -1.37", "O2 | 0.73 -1.16 -1.52 | 0.03 -0.12 -0.07 | 0.02 0.00 | -1.36 -1.37", "O3 | -1.64 1.18 0.56 | 0.02 0.01 -0.04 | 0.01 0.00 | -1.38 -1.40", "O4 | 0.24 -1.83 1.05 | -0.01 -0.03 0.04 | 0.02 0.00 | -1.35 -1.35", "O5 | 0.69 0.64 1.97 | 0.01 -0.01 0.01 | 0.01 0.00 | -1.37 -1.37", "O6 | -1.05 0.97 -1.89 | 0.04 -0.03 -0.01 | 0.00 0.00 | -1.40 -1.41", "O7 | -1.97 -1.33 0.17 | 0.00 -0.01 0.01 | 0.01 0.00 | -1.40 -1.40", "Zr2 | -1.23 -0.42 2.22 | 0.01 0.00 -0.06 | 0.34 0.00 | 2.43 2.38", "Zr3 | -0.60 -2.77 -0.83 | 0.02 0.04 0.00 | 0.03 0.00 | 2.70 2.65", "Zr4 | 2.64 0.03 -1.38 | -0.09 0.00 -0.02 | 0.01 0.00 | 2.68 2.59", "O8 | 3.52 1.10 0.36 | 0.00 0.00 0.02 | 0.00 0.00 | -1.38 -1.39"]}, "curves_in_HSE06": {"columns": "x | Q in u½Å | the cell's energy in eV above its own minimum, of Zr_i(+3) | of Zr_i(+2). Brackets mark a point that the curve leaves out, as one charge's electrons are changing their state there or before it, and a dash one that wasn't obtained.", "points": ["-2.02 | -4.22 | 2.605 | (4.008)", "-1.50 | -3.14 | 1.409 | 2.695", "-1.00 | -2.10 | 0.613 | 1.701", "-0.51 | -1.06 | 0.150 | 0.959", "0.00 | 0.00 | 0.000 | 0.433", "0.25 | 0.52 | 0.034 | 0.248", "0.50 | 1.05 | 0.135 | 0.113", "0.75 | 1.57 | 0.299 | 0.029", "1.00 | 2.09 | 0.525 | 0.000", "1.55 | 3.25 | 1.239 | 0.151", "2.09 | 4.38 | 2.230 | 0.613", "2.63 | 5.51 | 3.515 | 1.408", "3.20 | 6.69 | 5.168 | 2.603"]}, "host_crystal": {"primitive_cell_Å": ["5.1534 0.0000 -0.0098", "0.0000 5.2249 0.0000", "-0.8617 0.0000 5.2606"], "supercell_matrix": [[-1, -2, -1], [1, -2, 1], [-2, 1, 1]], "nearest_image_Å": 12.5, "means_over_directions_in_r²SCAN": {"optical_permittivity": 4.86, "static_permittivity": 20.1, "mean_longitudinal_optical_phonon_meV": 87}, "masses_of_one_band_and_valley_in_HSE06": {"electron": {"density_of_states": 3.1, "harmonic_mean": 1.4}, "hole": {"density_of_states": 3.3, "harmonic_mean": 2.6}}}, "run_times": ["HSE06 relaxation and search for lower electronic states in our DFT code, 3 runs (145 atoms): 24 to 36 s each on one H100.", "HSE06 in our DFT code: both charges' relaxations, the points of both curves, and the searches for lower electronic states (145 atoms): 192 s on one H100.", "HSE06 relaxation of the perfect supercell, and band edges in the primitive cell, in our DFT code (144 atoms): 16 s on one H200.", "HSE06 electron–phonon couplings with the band edges in our DFT code (145 atoms): 126 s on one H100.", "DD-r²SCAN in our DFT code: both charges' relaxations, the points of both curves, and the searches for lower electronic states (145 atoms): 272 s on one H100.", "DD-r²SCAN relaxation of the perfect supercell, and band edges in the primitive cell, in our DFT code (144 atoms): 24 s on one H200.", "HISS in our DFT code: both charges' relaxations, the points of both curves, and the searches for lower electronic states (145 atoms): 293 s on one H100.", "HISS relaxation of the perfect supercell, and band edges in the primitive cell, in our DFT code (144 atoms): 33 s on one H200.", "r²SCAN in our DFT code: both charges' relaxations, the points of both curves, and the searches for lower electronic states (145 atoms): 1,090 s on 32 vCPUs (AMD EPYC 9755).", "r²SCAN relaxation of the perfect supercell, and band edges in the primitive cell, in our DFT code (144 atoms): 12 s on 32 vCPUs (AMD EPYC)."]}